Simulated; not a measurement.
{"formula": "Pt6Cu5Si", "space_group": "Immm", "property": "optical response and colour of a metal", "method": {"name": "r²SCAN", "program": "dft", "known_error": "In our tests on 21 metals, its reflectance near 633 nm missed the measured one by 4 percentage points in the median, but by 19 to 28 in copper, TiN and AuAl₂, and in an earlier test by 38 in VN."}, "notes": ["The spectrum is that of independent particles, without local fields or spin–orbit coupling. The free electrons' damping isn't calculated, but taken as 0.1 eV. The transitions between bands are smeared by 0.1 eV, and their lifetimes, which would smooth peaks and dips, are left out.", "A reflectance is a flat surface's at normal incidence, and the colour is that of its mirror reflection in daylight. They and ε are means over polarisations. The film is free-standing and has that mean ε, and the sunlight is AM1.5G. The sphere is far smaller than the wavelength, and a value for a range is a mean over photon energy.", "r²SCAN puts the filled d bands of Cu too high, so any transitions from them begin too low, in a true metal by some tenths of an eV.", "The lowest plasmon is taken as the first energy at which ε₁ rises through zero with an ε₂ under 2, or under 5 if that zero is sharp."], "caution": "The crystal's structure or ground state is in some doubt; see the notes after the results.", "values": {"unscreened_plasma_energy_of_free_electrons_eV": 5.88, "least_unscreened_plasma_energy_over_polarisations_eV": 5.38, "polarisation_of_plasmon_and_onset": "along b", "lowest_plasmon_eV": null, "interband_onset_eV": null, "reflectance_percent": {"450 nm": 56, "550 nm": 57, "633 nm": 59, "650 nm": 59}, "permittivity_at_633_nm": {"ε1": -4.1, "ε2": 21}, "interband_ε2": {"0.5 eV": 43, "0.75 eV": 32, "1 eV": 26, "1.25 eV": 22, "1.5 eV": 20, "2 eV": 20, "3 eV": 12, "5 eV": 6.0}, "plasmonic_quality_−ε1/ε2_at_633_nm": 0.2, "colour_CIELAB": {"L*": 81, "a*": 1, "b*": 1, "C*": 2}, "sunlight_absorbed_by_an_opaque_piece_percent": 35, "daylight_through_a_10_nm_film_percent": 23, "width_of_hyperbolic_range_eV": 0.0, "absorption_of_a_small_sphere_in_water_um2_per_um3": {"400 to 700 nm": 16, "700 to 1350 nm": 5.2}, "mean_interband_ε2_from_800_to_2500_nm": 27}, "structure": {"cell": {"a": 4.005, "b": 6.815, "c": 11.821}, "sites": [["Pt", "4g", 0, 0.2776, 0], ["Pt", "8l", 0, 0.2349, 0.3367], ["Cu", "2b", 0, 0.5, 0.5], ["Cu", "4i", 0, 0, 0.1572], ["Cu", "4j", 0.5, 0, 0.3156], ["Si", "2c", 0.5, 0.5, 0]], "relaxed_in": "r²SCAN", "starting_structure": "a guess, made by putting other elements into another crystal's structure, and relaxing or resizing it with learned potentials"}, "ground_state": {"method": "r²SCAN", "program": "dft", "energy_above_hull_meV_per_atom": 0, "magnetic_order": "none"}, "notes_on_the_results": {"notes": ["The free electrons' plasma energy is 5.88 eV (5.6 along a, 6.6 along b and 5.4 along c). The plasmon is given for light polarised along b, where the crystal conducts best. That polarisation's ε₁ first rises through zero at 5.05 eV, but with an ε₂ of 5.0 that is too damped to count as a plasmon. That polarisation has no plasmon up to 24 eV.", "For light polarised along b, the ε₂ of the transitions between bands is already over 1 at 0.3 eV, the lowest energy that is looked at, so no onset is given.", "At 633 nm, depending on the polarisation, it reflects 57% along a, 63% along b and 58% along c, a contrast of 5 points by the unrounded values.", "The absorption of a small sphere of it in water has no strong, clear peak between 0.5 and 5 eV, but rises to 69 μm² per μm³ by 5 eV. The sphere's plasmon needs ε₁ near −3.5 and a small ε₂.", "From 5.05 eV to 5.49 eV, ε₁ is negative for one polarisation and positive for another, and that is the widest of several such stretches. But to count as hyperbolic it has to be larger in size than ε₂ in both, and no such range is 0.05 eV wide. Within that stretch it comes nearest at 5.17 eV, where ε is −0.26 + 6.0i along a, 0.24 + 4.9i along b and −0.30 + 6.2i along c.", "The remaining notes are on the crystal's structure and ground state.", "Learned potentials relaxed some other structures of this formula and put them higher, and DFT didn't calculate them, so one may still be lower."]}, "run_times": {"this_property": ["r²SCAN single point with independent-particle optics (12 atoms, 432 k-points, 187 bands, k·p interpolation between the k-points): 4.5 min on 4 vCPUs (Intel Xeon)."]}}